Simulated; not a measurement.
{"formula": "PbTa2V2O11", "space_group": "R-3m", "property": "electric field gradients and quadrupole couplings", "method": {"name": "r²SCAN", "program": "dft", "known_error": "In our tests on 74 crystals, 83 quadrupole couplings of various elements lay typically 10% from the measured ones, and within 25% four times in five, though small ones can be far off."}, "notes": ["The gradients are for atoms at rest. Vzz is the tensor's principal value of largest size. A coupling is the size of eQVzz/h, for the isotope's tabulated quadrupole moment Q (Stone, IAEA, INDC(NDS)-0833, 2021). A site's number counts its element's sites in the structure's order.", "Spin–orbit coupling is left out, which can move the gradients at and beside Pb and Ta. In our tests it moved some heavy elements' by next to nothing, and Bi's in Bi₂Se₃ by over half.", "We haven't compared a gradient at Pb with measurement, so the known error doesn't cover it.", "The remaining notes are on the crystal's structure and ground state.", "In our tests on thirteen oxides of pentavalent V, the gap in r²SCAN was from 13% narrower than the measured one to 30% wider, and more often wider.", "With spin–orbit coupling a gap in r²SCAN is usually too narrow, so it needn't be nearer the real one than the gap without."], "values": {"sites": {"Pb": {"Vzz_1e21_V_per_m2": -26.9, "asymmetry": 0.0}, "Ta": {"Vzz_1e21_V_per_m2": -2.7, "asymmetry": 0.0, "isotope": "181Ta", "quadrupole_coupling_size_MHz": 207, "highest_NQR_line_MHz": 44.4}, "V": {"Vzz_1e21_V_per_m2": -0.093, "asymmetry": 0.0, "Vzz_axis": "along c (towards a neighbouring O)", "isotope": "51V", "quadrupole_coupling_size_MHz": 0.117, "highest_NQR_line_MHz": 0.025}, "O1": {"Vzz_1e21_V_per_m2": -0.24, "asymmetry": 0.0, "isotope": "17O", "quadrupole_coupling_size_MHz": 0.146, "highest_NQR_line_MHz": 0.044}, "O2": {"Vzz_1e21_V_per_m2": 1.92, "asymmetry": 0.43, "isotope": "17O", "quadrupole_coupling_size_MHz": 1.19, "highest_NQR_line_MHz": 0.345}, "O3": {"Vzz_1e21_V_per_m2": 3.37, "asymmetry": 0.13, "isotope": "17O", "quadrupole_coupling_size_MHz": 2.09, "highest_NQR_line_MHz": 0.624}}}, "structure": {"cell": {"a": 5.558, "c": 27.06}, "sites": [["Pb", "3a", 0, 0, 0], ["Ta", "6c", 0, 0, 0.1292], ["V", "6c", 0, 0, 0.3933], ["O", "6c", 0, 0, 0.3331], ["O", "9d", 0.5, 0, 0.5], ["O", "18h", 0.1609, 0.8391, 0.0793]], "relaxed_in": "r²SCAN", "starting_structure": "a calculated one from the Open Quantum Materials Database"}, "ground_state": {"method": "r²SCAN", "program": "dft", "energy_above_hull_meV_per_atom": 12, "magnetic_order": "none"}, "notes_on_the_results": {"notes": ["By Löwdin's projections, V's d orbitals hold 3.25 electrons, and dxy + dx²−y² − (dxz + dyz)/2 − dz² is −0.17, with z along the axis of Vzz. These counts move charge from anions to cations, so they compare only between sites with like neighbours, and to about 0.03 electron. A positive imbalance makes Vzz more positive, but uneven p orbitals, which aren't counted, often outweigh it."]}, "run_times": {"this_property": ["r²SCAN single point with electric field gradients (16 atoms, 196 k-points): 16 s on 4 vCPUs (AMD EPYC).", "r²SCAN single point (16 atoms, 196 k-points): 29 s on 4 vCPUs (AMD EPYC).", "Together these used 3.0 vCPU-minutes."]}}